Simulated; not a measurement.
{"formula": "Cr3GeN", "space_group": "P-42_1m", "property": "Bader charges", "method": {"name": "r²SCAN, with Bader's analysis of the density", "program": "our DFT code", "known_error": "In our tests on over 100 crystals, our DFT code's and VASP's mean charges of an element differed by 0.01 e in the median, and by about 0.3 e at most, in perchlorates, where our DFT code's match a calculation with all the electrons."}, "notes": ["A Bader charge is not an oxidation state: in a salt it's usually smaller, and in an alloy it also counts how the atoms share the space.", "Our own script averages the atoms' charges, and gives any maximum of the density on a bond between two like atoms of a non-metal or metalloid to those atoms.", "Electrons between the atoms, as in an electride, count as an atom's unless the density has a maximum there.", "The remaining notes are on the crystal's structure and ground state.", "A real form can lie above another if it is made at high pressure or temperature. DFT can also misrank two forms, as r²SCAN puts rutile above anatase, and hcp Co above bcc.", "r²SCAN can give a metal moments that are too large, or that the real one lacks, and can choose the wrong order.", "r²SCAN's large moments on Cr made several metals' volumes over 5% too large in our tests.", "r²SCAN puts the magnetic metals Cr, Fe and Co too low in energy beside many of their compounds, so this crystal's energy above the hull may be too high."], "caution": "The crystal's structure or ground state is in some doubt; see the notes after the results.", "structure": {"cell": {"a": 5.583, "c": 4.032}, "sites": [["Cr", "2a", 0, 0, 0], ["Cr", "4e", 0.2135, 0.7135, 0.4344], ["Ge", "2c", 0, 0.5, 0.9505], ["N", "2b", 0, 0, 0.5]], "relaxed_in": "r²SCAN", "starting_structure": "a measured one from the Crystallography Open Database"}, "values": {"mean_charges_e": {"Cr": 0.91, "Ge": -1.02, "N": -1.7}, "mean_basin_volumes_Å3": {"Cr": 10.9, "Ge": 20.3, "N": 10.0}}, "ground_state": {"method": "r²SCAN", "program": "our DFT code", "energy_above_hull_meV_per_atom": 33, "magnetic_order": "antiferromagnetic"}, "notes_on_the_results": {"notes": ["The remaining notes are on the crystal's structure and ground state.", "Its volume ends 8% larger than in the measured structure from which it began, which is beyond the usual error.", "Another structure of this formula, one built by analogy with a form of V₃GeN, in space group Cmcm, lies 17 meV per atom below the crystal."]}, "run_times": {"this_property": ["Our DFT code, r²SCAN single point with Bader charges (20 atoms, 384 k-points, spin-polarised): 68 s on 16 vCPUs (AMD EPYC)."]}}